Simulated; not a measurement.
{"material": "amorphous SiO₂/largely crystalline HfO₂ with an oxide layer of 50% Ra and 50% Zr, at 10.9×10¹⁴ cations/cm²", "family": "thinner and thicker dipole layers between amorphous silica and largely crystalline hafnia", "design": {"dopant": "Ra", "codopant": "Zr", "share": 50, "cations": 12}, "added_cations_1e14_per_cm2": {"Ra": 5.44, "Zr": 5.44}, "method": "Learned potentials made this structure. NEP89 quenched the two films, and PET-MAD relaxed them, and then, with every mass set to 25 u, melted the middle of the stack at 5000 K, held it at 3200 K for 4.5 ps, cooled it to 1400 K in 9 ps and then to 100 K, and relaxed it. r²SCAN at 500 eV (PAW, Γ point, dipole correction) then relaxed it for up to 12 steps, towards 0.12 eV/Å. Atoms tagged 0 stayed where the potentials put them, and those tagged 2 moved as one body. The undoped stacks' and crystalline oxides' values were calculated beforehand in the DFT code, with the same PAW files. A threshold shift is the vacuum step of a blank, which is the same stack with a layer of HfO₂, less this stack's. The blank's layer has as many cations as this one. What HSE06 adds to the blank is taken from a blank with eight. No cell was tested for whether bonds still join the silica to the hafnia.", "check_against_measurements": "At this dose the method failed its check. With La, Al and Y, mean shifts from the blank were 0.37 V off, where predicting no shift gives 0.29, though the three came out in the measured order. From the stack with no layer, which wasn't the check's zero, they were 0.20 V off. The measured values were interpolated or scaled from other doses, and the other elements and quantities are unchecked at this one. No measured shift was compared for Ra. No measured shift was compared for Zr.", "limits": "There is no silicon channel, gate metal or fixed charge, and the layer was put at the interface by hand. The potentials have no explicit long-range electrostatics. PET-MAD's energies favour large dipoles more than r²SCAN's do, so it probably exaggerates differences between layers. The slab's free faces can set its gap. The melt's height is fixed by an assumed volume for each oxide, which the added thickness mostly repeats.", "note": "This is one small glass. Its step scatters from glass to glass by 0.6 to 1.2 V, depending on the layer, so only the mean of many is a prediction. A state's shares are as the DFT code divides it among the atoms, and another division would give other shares.", "zero_of_the_shifts": "The blank only adds HfO₂ to HfO₂, which should shift nothing, yet its vacuum step lies 0.41 ± 0.05 V from that of the stack with no layer, for an unknown cause. So the zero of these shifts is unsure by about that much, and those from the blank were mostly more negative than the measured ones.", "threshold_shift_of_all_cells_V": {"mean": -0.946, "standard_error": 0.072, "cells": 127, "mean_from_the_stack_with_no_layer": -0.534}, "r2SCAN": {"vacuum_step_hafnia_less_silica_eV": -1.008, "slab_gap_eV": 4.034, "highest_filled_state_shares": {"Si": 0.0, "O": 0.93, "Hf": 0.02, "Zr": 0.0, "Ra": 0.04}, "lowest_empty_state_shares": {"Si": 0.0, "O": 0.4, "Hf": 0.6, "Zr": 0.0, "Ra": 0.0}, "threshold_shift_V": -0.597, "largest_force_left_eV_per_angstrom": 0.098, "dopants": {"Ra": {"effective_coordination_number": 6.89, "oxygen_bond_angstrom": 2.848, "share_of_its_oxygens_on_Si": 0.23, "share_of_its_oxygens_on_Hf": 0.45}, "Zr": {"effective_coordination_number": 4.81, "oxygen_bond_angstrom": 2.054, "share_of_its_oxygens_on_Si": 0.25, "share_of_its_oxygens_on_Hf": 0.2}}, "Si_O_Si_bridges": 45, "oxygens_on_one_Si": 6, "O_O_bonds": 0}, "structure_from_the_learned_potentials": {"cell_angstrom": [10.5, 10.5, 31.0], "elements": "Si Si Si O Si O Si O O O O Si Si Si Si O O Si O Si Si O O Si O Si O O Si O O Si O Si O Si Si O Si Si Si O O O O O O O O Si O O O O Si O O O O O O O O O O O O O O O O O O Hf Hf O O O O O O O O O Hf O O O O O O O O Hf O O O Hf O Hf O O Hf O Hf Hf Hf O O O Hf O O Hf Hf O O Hf O O Hf Hf O O O Hf Hf O O Hf Hf O Hf O O O O Hf Hf O O Hf O O Zr O O Zr Zr O Ra O Ra O O O O O Ra O Ra O Zr O Ra O O O Ra Zr O Zr O O", "tags": "101111000111011101011101101001101000010001110000010101001001000001010111211112112111222122212111221211221122222222112222112121111211212112121221111111111111111111111111111111", "positions_angstrom": [[3.072, 6.783, 11.357], [4.583, 10.281, 6.157], [5.742, 5.908, 11.004], [1.129, 9.646, 10.622], [0.014, 9.067, 11.669], [8.343, 3.634, 10.134], [7.96, 3.932, 8.543], [3.571, 0.845, 5.399], [2.392, 4.998, 7.661], [0.568, 1.585, 11.161], [5.845, 6.86, 9.714], [7.899, 6.02, 13.202], [2.43, 1.911, 5.916], [1.816, 0.563, 11.001], [4.476, 3.235, 10.427], [2.936, 0.896, 9.93], [4.439, 0.126, 7.76], [1.783, 4.248, 11.557], [9.932, 1.533, 7.415], [9.279, 4.696, 10.918], [9.474, 1.163, 11.322], [4.444, 6.161, 11.948], [4.771, 2.489, 8.938], [2.461, 9.232, 13.063], [5.62, 4.386, 10.524], [3.667, 1.329, 8.562], [3.099, 6.661, 9.766], [2.744, 3.464, 5.488], [8.448, 7.494, 6.714], [9.465, 10.208, 12.086], [2.501, 0.287, 12.488], [3.612, 7.319, 6.444], [1.906, 5.867, 12.026], [7.721, 10.218, 5.976], [0.664, 5.128, 5.795], [2.115, 6.365, 8.493], [6.062, 6.389, 8.183], [8.657, 2.076, 12.366], [2.249, 4.91, 6.036], [8.604, 1.15, 8.269], [9.87, 1.815, 5.812], [3.203, 1.296, 15.203], [9.794, 7.974, 10.78], [8.822, 5.951, 9.968], [9.361, 3.34, 5.474], [0.924, 1.578, 5.347], [7.606, 2.42, 8.084], [9.434, 7.773, 7.992], [8.337, 8.736, 5.674], [9.791, 7.108, 9.414], [4.711, 6.505, 7.322], [2.945, 3.912, 10.454], [7.852, 10.403, 7.588], [4.565, 2.406, 11.795], [9.651, 4.77, 6.218], [9.295, 4.494, 7.79], [0.692, 6.391, 9.18], [6.132, 10.405, 5.63], [3.072, 6.178, 5.388], [9.047, 5.064, 12.497], [4.128, 8.732, 5.858], [7.008, 7.414, 7.408], [8.808, 6.131, 5.884], [6.715, 4.896, 8.172], [2.352, 7.602, 7.454], [0.87, 8.702, 13.042], [8.712, 0.802, 5.232], [3.144, 8.279, 11.943], [2.51, 1.845, 7.543], [8.904, 0.889, 9.835], [6.905, 6.343, 11.992], [0.316, 4.219, 10.877], [8.699, 1.64, 25.694], [3.532, 6.737, 21.581], [8.345, 10.363, 21.591], [7.36, 6.599, 19.427], [4.622, 1.697, 22.158], [8.668, 3.391, 23.74], [9.934, 7.717, 16.045], [7.346, 8.594, 21.537], [1.014, 8.626, 25.768], [7.294, 5.099, 21.563], [9.794, 5.135, 22.102], [1.704, 5.002, 18.803], [4.823, 5.129, 24.224], [8.702, 8.633, 25.704], [8.666, 10.38, 23.748], [3.407, 8.534, 17.619], [5.943, 3.382, 23.928], [3.453, 1.633, 25.706], [8.672, 6.891, 23.739], [4.522, 0.351, 20.009], [0.698, 6.885, 23.939], [3.48, 3.47, 21.677], [2.253, 1.974, 21.178], [10.154, 3.36, 20.201], [3.454, 8.624, 25.694], [7.412, 6.882, 25.32], [1.899, 7.209, 20.52], [10.079, 5.137, 24.225], [9.739, 10.278, 20.019], [7.306, 1.681, 22.023], [7.407, 3.386, 25.32], [3.42, 6.862, 23.746], [0.611, 5.16, 20.414], [3.43, 0.024, 21.573], [10.079, 8.632, 24.237], [3.413, 10.386, 23.749], [3.414, 3.373, 23.74], [3.452, 5.12, 25.7], [10.079, 1.634, 24.232], [1.012, 1.635, 25.762], [1.009, 5.134, 25.758], [7.41, 10.384, 25.328], [8.315, 6.858, 21.558], [2.6, 6.106, 16.483], [0.691, 3.384, 23.942], [2.164, 10.38, 25.338], [6.263, 8.63, 25.752], [0.692, 10.382, 23.954], [8.564, 3.365, 21.616], [6.126, 5.032, 19.79], [6.258, 5.133, 25.75], [0.672, 7.955, 18.356], [8.699, 5.141, 25.691], [2.565, 6.878, 18.293], [5.969, 1.734, 20.521], [7.308, 3.215, 19.884], [4.676, 3.375, 20.029], [2.162, 6.876, 25.331], [0.419, 8.607, 20.332], [4.203, 8.628, 21.941], [4.822, 1.634, 24.23], [1.734, 10.062, 20.658], [6.26, 1.639, 25.753], [9.837, 1.555, 22.017], [9.889, 8.562, 22.068], [4.83, 8.628, 24.228], [0.579, 1.419, 20.242], [5.938, 10.383, 23.944], [0.807, 1.407, 18.308], [2.163, 3.38, 25.329], [5.944, 6.878, 23.929], [4.709, 5.151, 22.077], [7.479, 4.852, 16.394], [4.328, 6.361, 19.663], [4.123, 3.994, 14.859], [3.737, 2.549, 13.688], [7.746, 1.722, 14.141], [7.224, 0.334, 19.88], [1.38, 9.832, 16.555], [5.753, 1.422, 14.166], [8.521, 1.369, 17.782], [7.35, 6.877, 16.501], [9.232, 5.187, 17.25], [8.307, 9.045, 17.529], [9.772, 6.772, 20.046], [3.184, 9.116, 14.479], [5.798, 8.827, 18.782], [2.153, 4.975, 21.672], [3.484, 3.102, 17.431], [8.488, 0.15, 15.042], [4.887, 0.063, 15.442], [8.504, 7.382, 13.784], [0.579, 5.674, 14.922], [8.118, 2.981, 15.588], [5.406, 0.704, 17.127], [6.069, 4.531, 17.766], [4.646, 6.648, 14.904], [9.094, 7.171, 17.902], [6.103, 8.958, 15.18], [8.114, 8.612, 15.427], [7.14, 5.184, 14.354], [2.002, 3.411, 12.908]]}, "structure_after_r2SCAN": {"cell_angstrom": [10.5, 10.5, 31.0], "elements": "Si Si Si O Si O Si O O O O Si Si Si Si O O Si O Si Si O O Si O Si O O Si O O Si O Si O Si Si O Si Si Si O O O O O O O O Si O O O O Si O O O O O O O O O O O O O O O O O O Hf Hf O O O O O O O O O Hf O O O O O O O O Hf O O O Hf O Hf O O Hf O Hf Hf Hf O O O Hf O O Hf Hf O O Hf O O Hf Hf O O O Hf Hf O O Hf Hf O Hf O O O O Hf Hf O O Hf O O Zr O O Zr Zr O Ra O Ra O O O O O Ra O Ra O Zr O Ra O O O Ra Zr O Zr O O", "tags": "101111000111011101011101101001101000010001110000010101001001000001010111211112112111222122212111221211221122222222112222112121111211212112121221111111111111111111111111111111", "positions_angstrom": [[3.101, 6.732, 11.314], [4.583, 10.281, 6.157], [5.777, 5.887, 10.999], [1.074, 9.638, 10.563], [0.0, 9.044, 11.649], [8.378, 3.609, 10.116], [7.96, 3.932, 8.543], [3.571, 0.845, 5.399], [2.392, 4.998, 7.661], [0.559, 1.567, 11.15], [5.853, 6.849, 9.708], [7.982, 5.996, 13.138], [2.43, 1.911, 5.916], [1.792, 0.532, 10.966], [4.524, 3.196, 10.441], [2.921, 0.864, 9.902], [4.439, 0.126, 7.76], [1.839, 4.176, 11.559], [9.932, 1.533, 7.415], [9.348, 4.656, 10.88], [9.467, 1.142, 11.314], [4.483, 6.167, 11.936], [4.771, 2.489, 8.938], [2.494, 9.168, 12.96], [5.652, 4.362, 10.535], [3.667, 1.329, 8.562], [3.144, 6.567, 9.727], [2.744, 3.464, 5.488], [8.448, 7.494, 6.714], [9.457, 10.186, 12.073], [2.505, 0.24, 12.432], [3.612, 7.319, 6.444], [1.953, 5.807, 12.003], [7.721, 10.218, 5.976], [0.664, 5.128, 5.795], [2.115, 6.365, 8.493], [6.062, 6.389, 8.183], [8.634, 2.046, 12.342], [2.249, 4.91, 6.036], [8.604, 1.15, 8.269], [9.87, 1.815, 5.812], [3.264, 1.146, 15.252], [9.747, 7.958, 10.779], [8.858, 5.905, 9.929], [9.361, 3.34, 5.474], [0.924, 1.578, 5.347], [7.606, 2.42, 8.084], [9.434, 7.773, 7.992], [8.337, 8.736, 5.674], [9.785, 7.106, 9.416], [4.711, 6.505, 7.322], [2.997, 3.857, 10.455], [7.852, 10.403, 7.588], [4.646, 2.299, 11.749], [9.651, 4.77, 6.218], [9.295, 4.494, 7.79], [0.709, 6.434, 9.196], [6.132, 10.405, 5.63], [3.072, 6.178, 5.388], [9.139, 5.038, 12.451], [4.128, 8.732, 5.858], [7.008, 7.414, 7.408], [8.808, 6.131, 5.884], [6.715, 4.896, 8.172], [2.352, 7.602, 7.454], [0.896, 8.669, 12.982], [8.712, 0.802, 5.232], [3.118, 8.263, 11.772], [2.51, 1.845, 7.543], [8.908, 0.86, 9.82], [6.975, 6.308, 11.934], [0.384, 4.173, 10.827], [8.909, 1.53, 25.498], [3.729, 6.64, 21.372], [8.563, 10.256, 21.397], [7.55, 6.468, 19.364], [4.844, 1.59, 21.971], [8.879, 3.281, 23.544], [10.083, 7.565, 15.885], [7.576, 8.482, 21.388], [1.225, 8.516, 25.572], [7.501, 4.957, 21.433], [10.0, 5.051, 21.917], [1.95, 4.962, 18.669], [5.034, 5.019, 24.028], [8.913, 8.523, 25.508], [8.876, 10.27, 23.552], [3.683, 8.453, 17.249], [6.154, 3.272, 23.732], [3.664, 1.523, 25.51], [8.882, 6.781, 23.543], [4.726, 0.231, 19.832], [0.909, 6.775, 23.743], [3.675, 3.356, 21.488], [2.465, 1.857, 21.015], [10.373, 3.263, 20.032], [3.665, 8.514, 25.498], [7.623, 6.772, 25.125], [2.08, 7.137, 20.381], [10.289, 5.027, 24.03], [9.954, 10.21, 19.826], [7.51, 1.584, 21.842], [7.618, 3.276, 25.124], [3.63, 6.752, 23.55], [0.826, 5.082, 20.231], [3.635, -0.08, 21.372], [10.289, 8.522, 24.041], [3.624, 10.276, 23.554], [3.625, 3.263, 23.545], [3.663, 5.01, 25.504], [10.29, 1.524, 24.037], [1.222, 1.525, 25.567], [1.22, 5.025, 25.562], [7.621, 10.274, 25.132], [8.519, 6.727, 21.34], [2.709, 5.961, 16.339], [0.902, 3.274, 23.746], [2.374, 10.27, 25.142], [6.474, 8.52, 25.556], [0.903, 10.272, 23.758], [8.765, 3.26, 21.412], [6.272, 4.928, 19.663], [6.468, 5.023, 25.554], [0.93, 7.902, 18.152], [8.91, 5.031, 25.495], [2.764, 6.867, 18.048], [6.174, 1.614, 20.32], [7.501, 3.113, 19.694], [4.855, 3.258, 19.851], [2.373, 6.766, 25.135], [0.616, 8.524, 20.121], [4.408, 8.523, 21.769], [5.033, 1.524, 24.034], [1.941, 9.959, 20.467], [6.471, 1.529, 25.557], [10.05, 1.449, 21.847], [10.107, 8.456, 21.873], [5.041, 8.518, 24.032], [0.8, 1.32, 20.047], [6.148, 10.273, 23.748], [1.077, 1.364, 18.14], [2.373, 3.27, 25.133], [6.155, 6.769, 23.734], [4.924, 5.045, 21.867], [7.579, 4.732, 16.284], [4.525, 6.312, 19.486], [4.334, 3.798, 14.713], [3.84, 2.33, 13.669], [7.677, 1.53, 14.075], [7.43, 0.203, 19.738], [1.321, 9.805, 16.291], [5.71, 1.102, 14.088], [8.649, 1.202, 17.622], [7.508, 6.777, 16.444], [9.387, 5.045, 17.047], [8.542, 8.927, 17.405], [9.989, 6.679, 19.827], [3.222, 8.981, 14.348], [6.044, 8.679, 18.674], [2.365, 4.87, 21.496], [3.567, 3.07, 17.323], [8.612, 0.041, 14.951], [4.896, -0.157, 15.565], [8.599, 7.363, 13.672], [0.664, 5.484, 14.756], [8.012, 2.825, 15.479], [5.716, 0.665, 17.045], [6.161, 4.509, 17.655], [4.751, 6.569, 14.812], [9.318, 7.026, 17.688], [6.207, 8.849, 15.156], [8.204, 8.521, 15.357], [7.229, 5.157, 14.279], [2.06, 3.333, 12.902]]}, "run_times": ["melt and quench of 2 cells with the learned potential PET-MAD, 64 runs (174 atoms): 2,303 to 6,166 s each on 4 vCPUs (AMD EPYC, Intel Xeon).", "r²SCAN relaxation, 127 runs (174 atoms): 258 to 2,136 s each on 16 vCPUs (AMD EPYC, Intel Xeon).", "HSE06 single point, 4 runs (174 atoms): 678 to 1,135 s each on 16 vCPUs (AMD EPYC)."]}